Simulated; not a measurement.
{"formula": "Ni14IrZn", "space_group": "Amm2", "property": "magnetic ground state among collinear orders", "method": {"name": "r²SCAN", "program": "dft", "known_error": "On metals of V to Ni other than oxides and halides in our tests, it told rightly whether a magnet has a net moment or is an antiferromagnet in 82 of 96, made strong magnets' net moments 14% too large on average, and gave moments to 13 of 22 that have no magnetic order. Its competing phases and elements may have used any of our builds. Put on one zero, their energies agreed within 0.13 meV per atom in nine of ten, but about one magnetic run in fifty ended in another state."}, "notes": ["The moments are spins alone, and a site's is that within a sphere whose radius is about 0.4 of its atom's shortest bond.", "A label such as Ni1 counts that element's sites, in the structure's order.", "The values with spin–orbit coupling rest on a further run, with no atom moved and the spins started along c. All the others leave it out.", "Moments that are too large can reverse the polarisation's sign, as they do in iron.", "In our tests r²SCAN made most magnetic metals' net moments too large, a few by over half. A weak moment can be several times too large, and even a large one may not be real."], "caution": "Some of these results are doubtful; see the notes after them.", "structure": {"cell": {"a": 8.141, "b": 4.991, "c": 8.643}, "sites": [["Ni", "2a", 0, 0, 0], ["Ni", "2a", 0, 0, 0.5005], ["Ni", "4c", 0.2461, 0, 0.1667], ["Ni", "4c", 0.2468, 0, 0.6659], ["Ni", "4d", 0, 0.2511, 0.2492], ["Ni", "4e", 0.5, 0.2487, 0.5829], ["Ni", "8f", 0.2447, 0.251, 0.9178], ["Ir", "2b", 0.5, 0, 0.8326], ["Zn", "2b", 0.5, 0, 0.333]], "relaxed_in": "r²SCAN", "starting_structure": "a calculated one from the Alexandria database"}, "values": {"magnetic_order": "ferromagnetic", "kind_of_order_is_decided_in_this_method": true, "net_moment_μB_per_formula_unit": 10.1, "magnetisation_T": 0.67, "site_moments_μB": {"Ni1": 0.8, "Ni2": 0.71, "Ni3": 0.81, "Ni4": 0.78, "Ni5": 0.82, "Ni6": 0.64, "Ni7": 0.74, "Ir": 0.48, "Zn": -0.03}, "spin_polarisation_at_fermi_level_percent": -68, "with_spin_orbit": {"sizes_of_spin_moments_μB": {"Ni": {"from": 0.65, "to": 0.82}, "Ir": 0.5}, "net_spin_moment_μB_per_formula_unit": 10.29}, "without_it_on_the_same_k_points": {"sizes_of_spin_moments_μB": {"Ni": {"from": 0.67, "to": 0.83}, "Ir": 0.53}, "net_spin_moment_μB_per_formula_unit": 10.44}, "list_of_orders": [{"order": "parallel spins", "energy_meV_per_magnetic_atom": 0}, {"order": "no moments", "energy_meV_per_magnetic_atom": 87}]}, "ground_state": {"method": "r²SCAN", "program": "dft", "energy_above_hull_meV_per_atom": 34}, "notes_on_the_results": {"notes": ["By their coarse meshes of k-points, the list's energies can be several meV off.", "The polarisation is averaged over about 0.1 eV, and is negative since it favours the minority spin.", "This is the lowest state found from 13 collinear starts. The list's distances and energies, per Ni or Ir atom, are from rougher runs with fewer k-points, on the structure relaxed from parallel spins. With the two compared states relaxed and with the full k-points, the best other state lies 83 meV per Ni or Ir atom higher."]}}